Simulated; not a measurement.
{"formula": "Tl2PbFeBr6", "space_group": "P-1", "property": "relaxed structure and formation energy", "method": {"name": "r²SCAN+U+rVV10 (U = 2.5 eV on Fe)", "program": "dft", "known_error": "On oxides and halides with a U in our tests, it missed measured formation enthalpies by 0.03 eV per atom and volumes by 2% on average. Its competing phases and elements may have used any of our builds. Put on one zero, their energies agreed within 0.13 meV per atom in nine of ten, but about one magnetic run in fifty ended in another state."}, "notes": ["A learned potential took the relaxation's first steps, and DFT finished it. No distortion of lower symmetry was looked for, except any that an order of spins or orbitals brings, so the crystal may be unstable against one.", "The values with spin–orbit coupling rest on a further run, with no atom moved and the spins started along c. All the others leave it out. In our tests on four compounds of Pb, formation energies lay 0.12 eV per atom below measured enthalpies on average without the coupling, and 0.03 below with it.", "The hull is built from a list of measured and predicted phases of these elements, in the same method. Most of those were relaxed by a learned potential and then loosely by DFT, which in a few left the potential's cell as it was.", "The energies of the metals with a U, and of O₂, F₂ and Cl₂, each have a shift that is fitted to measured formation enthalpies.", "A label such as Br1 counts that element's sites, in the structure's order.", "The formation energy is relative to hcp Tl, fcc Pb, Fe's fitted energy and solid Br₂.", "Our list of phases has no other structure of this formula, so none was compared.", "Its gap is called direct or indirect in the zone of the magnetic cell, which is twice as large as the crystal's primitive cell and folds its bands.", "In our tests on five chlorides and bromides, the gap in r²SCAN with a U was up to 1.5 eV too narrow.", "With spin–orbit coupling a gap in r²SCAN+U+rVV10 is usually too narrow, so it needn't be nearer the real one than the gap without.", "r²SCAN+U+rVV10 can choose the wrong magnetic order, or give one to a crystal that really has none.", "With a U, an order of the d orbitals can distort a crystal far more than it really does."], "caution": "Some of these results are doubtful; see the notes after them.", "values": {"formation_energy_eV_per_atom": -0.912, "energy_above_hull_meV_per_atom": 58, "band_gap_eV": 2.8, "gap_is_direct": false, "least_direct_gap_eV": 2.88, "density_g_per_cm3": 5.95, "volume_Å3_per_atom": 32.15, "magnetic_order": "antiferromagnetic", "kind_of_order_is_decided_in_this_method": true, "net_moment_μB_per_formula_unit": 0.0, "formation_energy_with_spin_orbit_eV_per_atom": -0.846, "band_gap_with_spin_orbit_eV": 2.58, "dimensions_of_bonding": 3, "is_polar": false, "nearest_neighbours_Å": {"Fe–Br": 2.58, "Pb–Br": 2.98, "Tl–Br": 3.32}, "neighbours": {"Tl": "6 Br at 3.32 to 3.56 Å [2 more Br at 4.19 to 4.21 Å]", "Pb": "6 Br at 2.98 Å [PbBr₆ octahedron, angles 85 to 95°]", "Fe": "6 Br (2 at 2.58, 2 at 2.65 and 2 at 2.67 Å) [FeBr₆ octahedron]", "Br1": "1 Fe at 2.58 Å, 1 Pb at 2.98 Å (Fe–Br–Pb 145°) and 2 Tl at 3.36 and 3.56 Å", "Br2": "1 Fe at 2.67 Å, 1 Pb at 2.98 Å and 2 Tl at 3.32 and 3.34 Å", "Br3": "1 Fe at 2.65 Å, 1 Pb at 2.98 Å and 2 Tl at 3.33 and 3.44 Å"}, "lowest_mixture_of_other_formulas": [{"formula": "TlFeBr3", "space_group": "Pnma", "share_of_atoms": 0.5, "formation_energy_eV_per_atom": -0.907, "structure_is_from": "the Materials Project"}, {"formula": "TlPb2Br5", "space_group": "P2_1/c", "share_of_atoms": 0.32, "formation_energy_eV_per_atom": -1.051, "structure_is_from": "the Materials Project"}, {"formula": "Tl3PbBr5", "space_group": "P2_12_12_1", "share_of_atoms": 0.18, "formation_energy_eV_per_atom": -1.0, "structure_is_from": "the Materials Project"}], "energy_above_that_mixture_meV_per_atom": 58}, "structure": {"cell": {"a": 7.527, "b": 7.539, "c": 7.671, "alpha": 119.07, "beta": 91.36, "gamma": 117.1}, "sites": [["Tl", "2i", 0.2749, 0.506, 0.736], ["Pb", "1a", 0, 0, 0], ["Fe", "1f", 0.5, 0, 0.5], ["Br", "2i", 0.1726, 0.9436, 0.3109], ["Br", "2i", 0.299, 0.5255, 0.314], ["Br", "2i", 0.3455, 0.0261, 0.8126]], "relaxed_in": "r²SCAN+U+rVV10 (U = 2.5 eV on Fe)", "before_relaxation": {"source": "a calculated one from the Alexandria database", "space_group": "R3", "cell": {"a": 7.828, "c": 19.265}, "sites": [["Tl", "3a", 0, 0, 0], ["Tl", "3a", 0, 0, 0.4976], ["Pb", "3a", 0, 0, 0.2207], ["Fe", "3a", 0, 0, 0.7193], ["Br", "9b", 0.0212, 0.4317, 0.459], ["Br", "9b", 0.1017, 0.736, 0.3024]]}}, "notes_on_the_results": {"notes": ["The crystal's relaxation began in space group R3 with 10 atoms in the primitive cell, and didn't keep that symmetry.", "Through its 6 Br, Tl shares edges with 3 Tl, 2 Pb and 2 Fe, and corners with 2 Pb and 2 Fe. Through its 6 Br, Pb shares edges with 4 Tl, and corners with 4 Tl and 6 Fe. Through its 6 Br, Fe shares edges with 4 Tl, and corners with 4 Tl and 6 Pb.", "Occupations of the d shells' natural orbitals, out of 1 for each spin, with U = 2.5 eV on Fe: Fe, majority 1.00 × 3, 0.99 × 2 and minority 0.99, 0.16, 0.09, 0.03 × 2.", "The electrons with a U may settle in several states, and this is the lowest that a search found in this cell. The orbitals with a U have less symmetry than the starting structure, and the atoms were free to follow."]}, "run_times": {"relaxation_and_ground_state": ["The learned potential PET-OMat, first guess at the structure, which DFT may not use (10 atoms): 10 s on 4 vCPUs (AMD EPYC).", "r²SCAN+U+rVV10 single point (10 atoms, 3×3×3 k-mesh, spin-polarised): 2.1 min on 4 vCPUs (Intel Xeon).", "r²SCAN+U+rVV10 search for the lowest filling of the orbitals, 3 runs (spin-polarised, light settings): from 72 s (10 atoms, 12 k-points) to 5.1 min (20 atoms, 4 k-points) on 4 vCPUs (Intel Xeon), summing to 9.9 min.", "r²SCAN+U+rVV10 single point, 10 runs (10 atoms, 3×3×3 k-mesh): from 8 s (light settings) to 12 min (spin-polarised) on 4 vCPUs (Intel Xeon), summing to 25 min.", "r²SCAN+U+rVV10 single point, 16 runs (spin-polarised, light settings): from 15 s to 75 s (both of those: 10 atoms, 36 k-points) on 16 vCPUs (Intel Xeon), summing to 9.5 min.", "r²SCAN+U+rVV10 relaxation, 6 runs (spin-polarised): from 39 s (10 atoms, 3×3×3 k-mesh, 2 steps) to 5.4 min (10 atoms, 3×3×3 k-mesh, 12 steps) on 16 vCPUs (Intel Xeon), summing to 13 min.", "r²SCAN+U+rVV10 single point with band energies, 4 runs (20 atoms, spin-polarised): from 32 s (12 k-points, bands at 14 k-points) to 1.8 min (72 k-points, bands at 58 k-points) on 16 vCPUs (Intel Xeon), summing to 5.5 min.", "r²SCAN+U+rVV10+SOC single point with band energies, 2 runs (20 atoms, 12 k-points): 41 s (bands at 14 k-points) and 2.6 min (with a search for the band edges over many further k-points) on 16 vCPUs.", "Together these used 11 vCPU-hours."]}}